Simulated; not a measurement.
{"material": "CaSi on CdZnTe₂(001)", "family": "semiconductors under one contact", "design": {"semiconductor": "CdZnTe2", "face": "(001)", "contact": "CaSi"}, "name": "CaSi on CdZnTe₂(001)", "semiconductor": "CdZnTe2", "semiconductor_face": "(001)", "contact": "CaSi", "contact_structure": "CrB type", "contact_space_group": "Cmcm", "spin": "none, so any magnetic order is left out", "terminating_element": null, "segregated_element": null, "method": "Periodic cells of alternating semiconductor and contact, each with two interfaces and its own orientation of the contact, which takes the strain. The learned potential PET-MAD chose each cell's endings and arrangement. Our DFT code then relaxed all but the semiconductor's middle in r²SCAN (PAW, 480 eV). A barrier joins r²SCAN's Fermi level to the bulk's HSE06 band edges through the electrostatic potential in that middle, with spin–orbit coupling in the valence edge. It and the interface energy are means of the cell's two interfaces. The interface energy is against the bulk semiconductor and the strained contact, whose strain energy is the learned potential's, at the chemical potentials given, which are in the middle of any range that is left free, and against the pure element for any added atoms. That with no reservoir has each cell at the potentials that favour it least, of those that the two crystals allow with the difference between the two mixed elements held as given. A relaxation has settled once its forces are under 0.12 eV/Å and the next step promises under 0.03 eV, or once they are under 0.35 eV/Å and two steps have gained under 0.03 eV.", "check_against_measurements": {"summary": "The calculated electron barriers were compared with 84 published values, for cleanly laid metals and a few silicides on 16 semiconductors, and their difference between two semiconductors under one contact was 0.42 eV off (root mean square), or 0.38 eV without two partly finished cases. Diamond, SiC, GaN and ZnO were then set aside, as their barriers had been 0.6 to 1.2 eV off in separate checks of changing the contact, and on the other eleven it was 0.30 eV off, against 0.58 eV for predicting none, with barriers that were 0.16 eV too low on average, and nearly 0.4 eV on ZnS, ZnTe and CdTe. The difference between two contacts on one III–V crystal was worse than predicting none, and so was that between two nitrides or other such compounds on Si or Ge. On Ge, counting a later comparison, six of the seven contacts that were calculated under 0.35 eV measure 0.49 to 0.60. The ordered alloys, InAs, GaSb, AlSb, AlP, BP, BAs, BeTe, CdSe, the polar faces of CdS, compound contacts on any of these but Si and Ge, hole barriers, interface energies and the effect of changing the face are unchecked.", "properties": {"electron barrier": {"bar": "missed, with an error in a change of 0.42 eV, against a bar of 0.40 and 1.50 for predicting no change, once two partly finished cases are counted", "least_change_taken_as_resolved": "0.45 eV"}}, "failed": {"a barrier's change between two contacts on one III–V crystal": "an error in a change of 0.22 eV, against a bar of 0.40 and 0.17 for predicting no change", "a barrier's change between two nitrides or other such compounds on Si or Ge": "an error in a change of 0.36 eV, against a bar of 0.40 and 0.26 for predicting no change"}}, "notes": ["every interface is clean and at 0 K; the search lets the outer 3 to 4 Å of each crystal mix, which for a reactive metal can take up most or all of the contact, as that may be only 11 Å thick", "the search is short and can miss the lowest arrangement, and the barriers have no image lowering or band bending", "the k-mesh is shifted to leave out the zone's centre, so states at a band's very edge aren't sampled; a negative barrier means that the Fermi level lies in the band, and its size is rough", "VASP supplied the band edges' small steps from the k-mesh to the true extrema, and the spin–orbit shift", "the two mixed elements' chemical potentials differ as the energies of formation of CdTe and ZnTe do, or as nearly as the contact allows", "CdZnTe₂ is an ordered crystal, which stands for the alloy with equal parts", "a parent compound's calculated gap is 0.2 to 0.4 eV too narrow, so this crystal's is probably narrower than the real alloy's"], "caution": "Some of these results are doubtful; see the notes after them.", "electron_barrier_eV": 0.03, "hole_barrier_eV": 1.45, "hse06_band_gap_eV": 1.48, "interface_energy_J_per_m2": -1.35, "interface_energy_with_no_reservoir_J_per_m2": -0.48, "values_are": "means over the cells", "cells_without_a_result": 0, "barrier_standard_error_eV": 0.14, "barrier_standard_error_is": "from the 0.14 eV by which such a contact's cells usually scatter", "chemical_potentials_against_the_elements_eV": {"Cd": -0.56, "Zn": -0.56, "Te": -0.56, "Ca": -0.61, "Si": -0.61}, "cells": [{"contact_face": "(010)", "contact_strains_percent": [2.0, -5.4], "area_angstrom2": 119.8, "formula": "Ca43Cd23Si28Te54Zn24", "electron_barrier_eV": 0.03, "hole_barrier_eV": 1.45, "interface_energy_J_per_m2": -1.35, "rough_electron_barriers_at_the_semiconductors_upper_and_lower_faces_from_the_field_in_its_middle_eV": [0.14, -0.09], "k_mesh": [4, 2, 1], "largest_force_eV_per_angstrom": 0.103, "relaxation_settled": true, "thickest_mixed_layer_angstrom": 4.5, "contact_atoms": 71, "contact_atoms_over_3.6_angstrom_from_the_semiconductors": 38, "structure_from_the_learned_potential": {"lattice_angstrom": [[-8.936, 0.0, 0.0], [-4.468, -13.403, 0.0], [4.669, 5.559, 41.37]], "species": ["Si", "Si", "Si", "Si", "Si", "Si", "Si", "Ca", "Ca", "Ca", "Ca", "Ca", "Ca", "Ca", "Ca", "Ca", "Ca", "Ca", "Cd", "Te", "Te", "Te", "Te", "Te", "Te", "Ca", "Ca", "Ca", "Cd", "Cd", "Cd", "Cd", "Ca", "Te", "Te", "Te", "Te", "Te", "Te", "Zn", "Zn", "Zn", "Zn", "Zn", "Zn", "Te", "Te", "Te", "Te", "Te", "Te", "Cd", "Cd", "Cd", "Cd", "Cd", "Cd", "Te", "Te", "Te", "Te", "Te", "Te", "Zn", "Zn", "Zn", "Zn", "Zn", "Zn", "Te", "Te", "Te", "Te", "Te", "Te", "Cd", "Cd", "Cd", "Cd", "Cd", "Cd", "Te", "Te", "Te", "Te", "Te", "Te", "Zn", "Zn", "Zn", "Zn", "Zn", "Zn", "Te", "Te", "Te", "Te", "Te", "Te", "Cd", "Cd", "Cd", "Cd", "Cd", "Cd", "Te", "Te", "Te", "Te", "Te", "Te", "Ca", "Zn", "Ca", "Ca", "Ca", "Ca", "Ca", "Te", "Te", "Zn", "Te", "Te", "Te", "Te", "Ca", "Zn", "Zn", "Zn", "Zn", "Ca", "Ca", "Ca", "Ca", "Ca", "Ca", "Ca", "Si", "Si", "Si", "Si", "Si", "Si", "Si", "Si", "Si", "Si", "Si", "Si", "Si", "Si", "Ca", "Ca", "Ca", "Ca", "Ca", "Ca", "Ca", "Ca", "Ca", "Ca", "Ca", "Ca", "Ca", "Ca", "Si", "Si", "Si", "Si", "Si", "Si", "Si"], "cartesian_positions_angstrom": [[-7.873, -5.452, -17.444], [-11.056, -7.361, -17.431], [-8.498, -11.134, -17.206], [-4.685, -3.518, -17.231], [-1.485, -1.623, -17.141], [-5.318, -9.262, -17.194], [-11.707, -13.099, -17.088], [-1.785, -4.583, -16.608], [-4.352, -0.607, -16.475], [-5.015, -6.387, -16.547], [-7.553, -2.692, -16.456], [-5.691, -12.128, -16.418], [-8.271, -8.206, -16.496], [-11.331, -10.152, -16.412], [-1.416, -1.775, -13.974], [-4.543, -3.524, -13.965], [-5.302, -9.199, -13.893], [-11.603, -13.198, -13.786], [-10.235, -4.847, -13.596], [-8.486, -7.484, -13.516], [-4.32, -6.434, -13.502], [-4.231, -0.581, -13.353], [-7.536, -3.049, -13.258], [-5.562, -12.217, -13.221], [-11.333, -10.135, -13.19], [-8.424, -10.784, -12.778], [-11.046, -7.44, -11.486], [-6.711, -6.067, -11.468], [-2.196, -3.784, -11.008], [-6.751, -1.357, -10.902], [-11.325, -12.049, -10.795], [-6.188, -9.313, -10.802], [-6.654, -13.373, -10.239], [-8.843, -11.17, -9.491], [-4.432, -2.25, -9.419], [-4.408, -6.697, -9.385], [-9.028, -2.23, -9.324], [-8.91, -6.672, -9.359], [-4.519, -11.189, -9.159], [-8.912, -8.887, -7.866], [-8.949, -4.503, -7.81], [-4.464, -8.841, -7.78], [-4.455, -4.492, -7.843], [-4.502, -0.028, -7.857], [0.018, -0.065, -7.74], [-11.169, -8.936, -6.376], [-2.234, -4.468, -6.376], [-6.702, -8.936, -6.376], [-6.702, -4.468, -6.376], [-6.702, 0.0, -6.376], [-2.234, 0.0, -6.376], [-11.169, -11.169, -4.653], [-2.234, -6.702, -4.653], [-6.702, -11.169, -4.653], [-6.702, -6.702, -4.653], [-6.702, -2.234, -4.653], [-2.234, -2.234, -4.653], [-8.936, -11.169, -2.929], [-8.936, -6.702, -2.929], [-4.468, -11.169, -2.929], [-4.468, -6.702, -2.929], [-4.468, -2.234, -2.929], [-8.936, -2.234, -2.929], [-8.936, -8.936, -1.464], [-8.936, -4.468, -1.464], [-4.468, -8.936, -1.464], [-4.468, -4.468, -1.464], [-4.468, 0.0, -1.464], [0.0, 0.0, -1.464], [-11.169, -8.936, 0.0], [-2.234, -4.468, 0.0], [-6.702, -8.936, 0.0], [-6.702, -4.468, 0.0], [-6.702, 0.0, 0.0], [-2.234, 0.0, 0.0], [-11.169, -11.169, 1.724], [-2.234, -6.702, 1.724], [-6.702, -11.169, 1.724], [-6.702, -6.702, 1.724], [-6.702, -2.234, 1.724], [-2.234, -2.234, 1.724], [-8.936, -11.169, 3.447], [-8.936, -6.702, 3.447], [-4.468, -11.169, 3.447], [-4.468, -6.702, 3.447], [-4.468, -2.234, 3.447], [-8.936, -2.234, 3.447], [-8.936, -8.936, 4.912], [-8.936, -4.468, 4.912], [-4.468, -8.936, 4.912], [-4.468, -4.468, 4.912], [-4.468, 0.0, 4.912], [0.0, 0.0, 4.912], [-11.169, -8.936, 6.376], [-2.234, -4.468, 6.376], [-6.702, -8.936, 6.376], [-6.702, -4.468, 6.376], [-6.702, 0.0, 6.376], [-2.234, 0.0, 6.376], [-11.055, -11.18, 8.068], [-2.22, -6.704, 8.149], [-6.696, -11.142, 8.002], [-6.636, -6.673, 8.113], [-6.642, -2.222, 8.092], [-2.261, -2.298, 8.044], [-8.936, -2.356, 9.757], [-4.444, -11.117, 9.76], [-4.432, -1.969, 9.868], [-8.881, -6.757, 9.94], [-4.49, -6.835, 10.026], [-8.884, -11.154, 9.985], [-1.93, -0.082, 10.553], [-7.363, -0.076, 10.842], [-6.627, -9.114, 11.011], [-10.826, -8.787, 11.441], [-4.329, -4.262, 11.952], [-9.138, -4.439, 12.156], [-9.334, -13.279, 12.484], [-6.334, -11.716, 13.142], [-2.232, -2.217, 13.344], [-6.032, -6.589, 13.478], [-6.659, -2.735, 13.382], [-2.587, -6.372, 13.42], [-11.624, -10.962, 13.594], [-8.28, -8.527, 13.646], [-8.623, -0.415, 13.665], [-9.29, -6.26, 14.861], [-7.161, -4.905, 14.933], [-7.968, -10.824, 15.008], [-9.977, -12.283, 15.182], [-2.945, -0.186, 15.946], [-10.379, -9.307, 16.157], [-9.722, -3.569, 16.156], [-4.528, -11.216, 16.219], [-3.891, -5.649, 16.227], [-6.283, -1.805, 16.364], [-7.017, -7.617, 16.441], [-0.22, -0.779, 17.089], [-4.2, -8.45, 17.26], [-9.89, -6.522, 17.268], [-3.537, -2.811, 17.228], [-7.395, -10.479, 17.335], [-6.707, -4.662, 17.307], [-10.618, -12.2, 17.418], [-1.856, -1.788, 18.585], [-5.096, -3.714, 18.768], [-8.284, -5.649, 18.768], [-5.763, -9.443, 18.76], [-2.577, -7.512, 18.727], [-8.966, -11.349, 18.86], [-12.174, -13.299, 18.752], [-2.224, -4.637, 19.402], [-5.427, -6.586, 19.475], [-8.663, -8.494, 19.468], [-6.078, -12.343, 19.375], [-11.866, -10.364, 19.464], [-4.738, -0.837, 19.357], [-7.994, -2.753, 19.406], [-1.92, -1.791, 21.811], [-5.122, -3.738, 21.874], [-8.312, -5.642, 21.921], [-5.767, -9.43, 21.908], [-2.567, -7.51, 21.916], [-8.934, -11.341, 21.876], [-12.14, -13.283, 21.825], [-2.238, -4.644, 22.642], [-5.46, -6.58, 22.715], [-8.62, -8.487, 22.739], [-6.025, -12.304, 22.529], [-11.802, -10.391, 22.669], [-4.798, -0.844, 22.42], [-8.046, -2.777, 22.564]]}, "structure_relaxed_in_r2scan": {"lattice_angstrom": [[-8.936, 0.0, 0.0], [-4.468, -13.403, 0.0], [4.659, 5.557, 41.369]], "species": ["Si", "Si", "Si", "Si", "Si", "Si", "Si", "Ca", "Ca", "Ca", "Ca", "Ca", "Ca", "Ca", "Ca", "Ca", "Ca", "Ca", "Cd", "Te", "Te", "Te", "Te", "Te", "Te", "Ca", "Ca", "Ca", "Cd", "Cd", "Cd", "Cd", "Ca", "Te", "Te", "Te", "Te", "Te", "Te", "Zn", "Zn", "Zn", "Zn", "Zn", "Zn", "Te", "Te", "Te", "Te", "Te", "Te", "Cd", "Cd", "Cd", "Cd", "Cd", "Cd", "Te", "Te", "Te", "Te", "Te", "Te", "Zn", "Zn", "Zn", "Zn", "Zn", "Zn", "Te", "Te", "Te", "Te", "Te", "Te", "Cd", "Cd", "Cd", "Cd", "Cd", "Cd", "Te", "Te", "Te", "Te", "Te", "Te", "Zn", "Zn", "Zn", "Zn", "Zn", "Zn", "Te", "Te", "Te", "Te", "Te", "Te", "Cd", "Cd", "Cd", "Cd", "Cd", "Cd", "Te", "Te", "Te", "Te", "Te", "Te", "Ca", "Zn", "Ca", "Ca", "Ca", "Ca", "Ca", "Te", "Te", "Zn", "Te", "Te", "Te", "Te", "Ca", "Zn", "Zn", "Zn", "Zn", "Ca", "Ca", "Ca", "Ca", "Ca", "Ca", "Ca", "Si", "Si", "Si", "Si", "Si", "Si", "Si", "Si", "Si", "Si", "Si", "Si", "Si", "Si", "Ca", "Ca", "Ca", "Ca", "Ca", "Ca", "Ca", "Ca", "Ca", "Ca", "Ca", "Ca", "Ca", "Ca", "Si", "Si", "Si", "Si", "Si", "Si", "Si"], "cartesian_positions_angstrom": [[-7.856, -5.443, -17.455], [-11.047, -7.356, -17.448], [-8.492, -11.123, -17.216], [-4.677, -3.51, -17.221], [-1.469, -1.607, -17.139], [-5.31, -9.255, -17.196], [-11.705, -13.09, -17.07], [-1.766, -4.572, -16.634], [-4.342, -0.591, -16.481], [-4.997, -6.383, -16.572], [-7.54, -2.68, -16.471], [-5.673, -12.116, -16.424], [-8.253, -8.2, -16.517], [-11.317, -10.143, -16.416], [-1.424, -1.753, -14.063], [-4.589, -3.514, -14.053], [-5.324, -9.187, -13.958], [-11.615, -13.196, -13.869], [-10.314, -4.838, -13.6], [-8.444, -7.557, -13.527], [-4.308, -6.426, -13.501], [-4.248, -0.586, -13.324], [-7.561, -3.045, -13.241], [-5.563, -12.208, -13.212], [-11.346, -10.14, -13.148], [-8.422, -10.785, -12.824], [-11.022, -7.417, -11.519], [-6.711, -6.076, -11.507], [-2.186, -3.906, -10.99], [-6.764, -1.345, -10.92], [-11.363, -12.033, -10.813], [-6.19, -9.279, -10.804], [-6.662, -13.407, -10.329], [-8.843, -11.178, -9.493], [-4.427, -2.247, -9.417], [-4.404, -6.697, -9.386], [-9.043, -2.227, -9.312], [-8.898, -6.686, -9.359], [-4.553, -11.201, -9.151], [-8.91, -8.888, -7.883], [-8.953, -4.512, -7.832], [-4.468, -8.837, -7.803], [-4.457, -4.498, -7.86], [-4.513, -0.035, -7.87], [0.025, -0.072, -7.752], [-11.169, -8.936, -6.376], [-2.234, -4.468, -6.376], [-6.702, -8.936, -6.376], [-6.702, -4.468, -6.376], [-6.702, 0.0, -6.376], [-2.234, 0.0, -6.376], [-11.169, -11.169, -4.653], [-2.234, -6.702, -4.653], [-6.702, -11.169, -4.653], [-6.702, -6.702, -4.653], [-6.702, -2.234, -4.653], [-2.234, -2.234, -4.653], [-8.936, -11.169, -2.929], [-8.936, -6.702, -2.929], [-4.468, -11.169, -2.929], [-4.468, -6.702, -2.929], [-4.468, -2.234, -2.929], [-8.936, -2.234, -2.929], [-8.936, -8.936, -1.464], [-8.936, -4.468, -1.464], [-4.468, -8.936, -1.464], [-4.468, -4.468, -1.464], [-4.468, 0.0, -1.464], [0.0, 0.0, -1.464], [-11.169, -8.936, 0.0], [-2.234, -4.468, 0.0], [-6.702, -8.936, 0.0], [-6.702, -4.468, 0.0], [-6.702, 0.0, 0.0], [-2.234, 0.0, 0.0], [-11.169, -11.169, 1.724], [-2.234, -6.702, 1.724], [-6.702, -11.169, 1.724], [-6.702, -6.702, 1.724], [-6.702, -2.234, 1.724], [-2.234, -2.234, 1.724], [-8.936, -11.169, 3.447], [-8.936, -6.702, 3.447], [-4.468, -11.169, 3.447], [-4.468, -6.702, 3.447], [-4.468, -2.234, 3.447], [-8.936, -2.234, 3.447], [-8.936, -8.936, 4.912], [-8.936, -4.468, 4.912], [-4.468, -8.936, 4.912], [-4.468, -4.468, 4.912], [-4.468, 0.0, 4.912], [0.0, 0.0, 4.912], [-11.169, -8.936, 6.376], [-2.234, -4.468, 6.376], [-6.702, -8.936, 6.376], [-6.702, -4.468, 6.376], [-6.702, 0.0, 6.376], [-2.234, 0.0, 6.376], [-11.057, -11.17, 8.089], [-2.222, -6.704, 8.185], [-6.71, -11.143, 8.042], [-6.628, -6.68, 8.144], [-6.621, -2.228, 8.101], [-2.263, -2.297, 8.059], [-8.92, -2.379, 9.726], [-4.442, -11.143, 9.753], [-4.427, -2.015, 9.875], [-8.864, -6.754, 9.926], [-4.466, -6.816, 9.998], [-8.89, -11.16, 9.972], [-1.905, -0.14, 10.647], [-7.418, -0.111, 10.881], [-6.565, -9.102, 11.115], [-10.782, -8.775, 11.501], [-4.361, -4.29, 12.025], [-9.149, -4.453, 12.176], [-9.351, -13.293, 12.539], [-6.382, -11.753, 13.134], [-2.186, -2.218, 13.352], [-6.152, -6.602, 13.4], [-6.721, -2.793, 13.337], [-2.572, -6.358, 13.416], [-11.68, -10.848, 13.637], [-8.298, -8.53, 13.656], [-8.552, -0.349, 13.814], [-9.286, -6.269, 14.884], [-7.118, -4.91, 14.952], [-8.101, -10.868, 14.988], [-10.074, -12.422, 15.145], [-3.003, -0.132, 16.003], [-10.373, -9.326, 16.188], [-9.722, -3.552, 16.157], [-4.537, -11.178, 16.249], [-3.891, -5.647, 16.214], [-6.259, -1.788, 16.314], [-7.005, -7.618, 16.441], [-0.21, -0.767, 17.087], [-4.195, -8.435, 17.309], [-9.903, -6.488, 17.282], [-3.543, -2.799, 17.256], [-7.393, -10.474, 17.323], [-6.714, -4.65, 17.327], [-10.581, -12.19, 17.441], [-1.86, -1.764, 18.586], [-5.104, -3.711, 18.778], [-8.283, -5.645, 18.774], [-5.769, -9.433, 18.786], [-2.559, -7.502, 18.748], [-8.94, -11.332, 18.87], [-12.17, -13.274, 18.741], [-2.225, -4.626, 19.408], [-5.428, -6.581, 19.498], [-8.644, -8.484, 19.475], [-6.076, -12.321, 19.389], [-11.869, -10.346, 19.489], [-4.748, -0.825, 19.366], [-8.001, -2.735, 19.4], [-1.917, -1.776, 21.782], [-5.127, -3.738, 21.866], [-8.317, -5.639, 21.908], [-5.77, -9.423, 21.893], [-2.564, -7.506, 21.908], [-8.929, -11.324, 21.871], [-12.142, -13.272, 21.814], [-2.239, -4.634, 22.649], [-5.47, -6.577, 22.729], [-8.611, -8.477, 22.751], [-6.02, -12.296, 22.54], [-11.804, -10.386, 22.691], [-4.793, -0.839, 22.421], [-8.052, -2.77, 22.564]]}}], "notes_on_the_results": {"notes": ["in cell 1 the two interfaces together are rich in the semiconductor's anions, as the search could choose among a face's endings and add atoms; a real contact with fewer to draw on could have another barrier", "at electron barriers under 0.16 eV the Fermi level is inside r²SCAN's own conduction band, whose electrons may hold the barrier up", "in its cell the two crystals have mixed, so the interface isn't abrupt: the barrier there is that of the mixed layer found, and not of the contact's own crystal and face, and the interface energy includes the heat of that reaction, as far as this thin cell and short search let it go", "the search could add or remove atoms at the chemical potentials given, as if from a reservoir, and the interface energy includes what that gained; had the two crystals been their only source, with pure elements left over or the alloy's proportions shifted, the same cells would give −0.48 J/m², or less if those elements reacted in turn", "along (001) this ordered alloy is a stack of pure planes, and the search tried only three of each face's four endings, so which parent compound's layer meets the contact, and a surplus of up to a plane, may come from that limit or from only a slight preference"]}, "run_times": ["structure search with the learned potential PET-MAD, 7 runs (143 to 180 atoms): 940 to 2,191 s each on 16 vCPUs (AMD EPYC).", "r²SCAN relaxation in our DFT code (172 atoms): 224 s on 60 vCPUs (AMD EPYC).", "r²SCAN single point in our DFT code (172 atoms): 716 s on 60 vCPUs (Intel Xeon)."]}